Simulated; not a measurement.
{"formula": "BiMg2ScO6", "space_group": "R3", "property": "lattice thermal conductivity", "of": {"temperature_K": 300}, "method": {"name": "the phonons' Boltzmann equation with three-phonon, four-phonon and isotope scattering, and wave-like tunnelling between branches, on forces from r²SCAN", "program": "The DFT code, phono3py 4.13 and FourPhonon 1.3, with our own scripts for the force constants", "known_error": "In our test of r²SCAN near 300 K on 44 crystals that are bonded in three dimensions, it lay typically 13% above single crystals' measured values and 50% above polycrystals', and one in ten was off by a factor of 2."}, "notes": ["The crystal is taken as perfectly ordered, and any mixing of its elements on one kind of site, as in a solid solution, would usually lower the conductivity, and greatly if their masses differ widely.", "The conductivity is a mean over directions, for the perfect lattice as it is at 0 K, whether or not that survives to this temperature.", "The force constants were fitted to the forces in 142 randomly displaced supercells, with Born charges found by perturbation theory with r²SCAN.", "The strongest bonds set the cubic forces' share, which says little of a loosely held atom.", "The carriers' medians are weighted by the heat that each mode carries, and that of the free path needn't be the product of the other two. These medians follow whichever modes still carry the heat, so more scattering can raise them.", "Branches are counted from the lowest at each wavevector.", "The phonons' mesh has 1,089 wavevectors, and a listed mode's share of the heat is that of all its equivalent wavevectors together. The modes nearest Γ also stand for the longer waves that the mesh misses, so their shares, and those of the lowest frequencies, depend on the mesh.", "Tunnelling between branches is in the conductivity, and is left out of the shares of the heat and of the medians.", "An element's sites are numbered in the order in which the structure lists them.", "Wavevectors q are in the reciprocal axes of the conventional cell.", "The vibrations are calculated without spin–orbit coupling, which can shift them with such heavy atoms.", "The remaining notes are on the crystal's structure and ground state.", "The gap in r²SCAN is typically 20 to 30% too narrow, by our tests."], "values": {"conductivity_W_per_m_K": 9.4, "conductivity_by_axis_W_per_m_K": {"a": 9.3, "b": 9.3, "c": 9.6}, "isotopically_pure_conductivity_W_per_m_K": 9.5, "conductivity_in_100_nm_grains_W_per_m_K": 4.9, "frequency_below_which_heat_is_carried_in_100_nm_grains_cm-1": {"50%": 85, "90%": 268}, "percent_of_heat_by_the_lowest_three_branches_in_100_nm_grains": 83, "lattice_thermal_diffusivity_mm2_per_s": 3.4, "isochoric_heat_capacity_MJ_per_m3_K": 2.75, "heat_carriers": {"median_free_path_nm": 91, "median_speed_km_per_s": 3.6, "median_lifetime_ps": 20, "percent_of_heat_capacity_that_carries_half_the_heat": 0.43}, "frequency_below_which_heat_is_carried_cm-1": {"50%": 63, "90%": 121}, "percent_of_heat_by_frequency_cm-1": {"0 to 50": 42, "50 to 100": 41, "100 to 150": 8, "150 to 200": 2, "200 to 250": 1, "250 to 300": 1, "over 300": 4}, "percent_of_heat_by_branch": {"1": 34, "2": 29, "3": 28, "4": 1, "5": 1, "6": 1, "7 to 30": 5}, "modes_that_carry_the_most_heat": [{"branch": 3, "at": "q = (1/11, 0, 0)", "equivalent_wavevectors": 6, "frequency_cm-1": 45, "speed_km_per_s": 6.6, "lifetime_ps": 57, "percent_of_heat": 8.8}, {"branch": 1, "at": "q = (1/11, 0, 0)", "equivalent_wavevectors": 6, "frequency_cm-1": 25, "speed_km_per_s": 3.8, "lifetime_ps": 130, "percent_of_heat": 6.4}, {"branch": 1, "at": "q = (0, 1/11, 1/3)", "equivalent_wavevectors": 6, "frequency_cm-1": 38, "speed_km_per_s": 3.6, "lifetime_ps": 120, "percent_of_heat": 5.4}, {"branch": 3, "at": "q = (0, 0, 1/3)", "equivalent_wavevectors": 2, "frequency_cm-1": 50, "speed_km_per_s": 6.1, "lifetime_ps": 71, "percent_of_heat": 4.2}, {"branch": 2, "at": "q = (1/11, 0, 0)", "equivalent_wavevectors": 6, "frequency_cm-1": 26, "speed_km_per_s": 3.9, "lifetime_ps": 62, "percent_of_heat": 3.2}, {"branch": 1, "at": "q = (1/11, 0, 1/3)", "equivalent_wavevectors": 6, "frequency_cm-1": 38, "speed_km_per_s": 3.6, "lifetime_ps": 60, "percent_of_heat": 2.8}, {"branch": 2, "at": "q = (0, 1/11, 1/3)", "equivalent_wavevectors": 6, "frequency_cm-1": 40, "speed_km_per_s": 3.7, "lifetime_ps": 49, "percent_of_heat": 2.4}, {"branch": 3, "at": "q = (1/11, 0, 1/3)", "equivalent_wavevectors": 6, "frequency_cm-1": 67, "speed_km_per_s": 6.0, "lifetime_ps": 18, "percent_of_heat": 2.2}], "heat_capacity_weighted_anharmonic_linewidth_percent_of_frequency": 1.3, "cubic_forces_at_classical_thermal_displacements_percent_of_harmonic": 15, "four_phonon_percent_of_heat_carrying_phonons_scattering": 3, "tunnelling_percent_of_conductivity": 3}, "structure": {"cell": {"a": 5.294, "c": 14.24}, "sites": [["Bi", "3a", 0, 0, 0], ["Mg", "3a", 0, 0, 0.2075], ["Mg", "3a", 0, 0, 0.7069], ["Sc", "3a", 0, 0, 0.4955], ["O", "9b", 0.034, 0.6692, 0.7683], ["O", "9b", 0.0336, 0.3659, 0.2687]], "relaxed_in": "r²SCAN", "starting_structure": "a calculated one from the Alexandria database"}, "ground_state": {"method": "r²SCAN", "program": "dft", "energy_above_hull_meV_per_atom": 5, "magnetic_order": "none"}, "notes_on_the_results": {"notes": ["The conductivity would be 3% higher without four-phonon scattering, and unchanged in the relaxation-time approximation.", "Our own correction for the longest sound waves, which phono3py's mesh samples poorly, gives 17% of the conductivity.", "The grains' walls are taken to scatter every phonon. The conductivity in grains includes 0.27 W/(m K) of tunnelling, which was calculated again with the walls' scattering added to the modes' widths.", "By the fitted force constants, the lowest optical mode at Γ is 194 cm⁻¹, moving the atoms mostly along c, with 36% of its kinetic energy on Mg (34% on Mg2), 31% on Bi, 17% on Sc and 15% on O; and the lowest mode of the waves that double the cell, at q = (0, 1/2, 1), is 102 cm⁻¹, with 77% of its kinetic energy on Bi and 13% on O. A mode can be low because its atoms are heavy, so these shares needn't show which atom is held most loosely.", "A separate calculation of its harmonic spectrum, by frozen waves, found no imaginary mode at its own wavevectors."]}, "run_times": {"this_property": ["Drawing of randomly displaced supercells: 1 s on 4 vCPUs (Intel Xeon).", "r²SCAN single point, 144 runs: from 10 s (30 atoms, 9 k-points) to 23 s (40 atoms, 12 k-points) on 4 vCPUs (AMD EPYC), summing to 41 min.", "r²SCAN single point, 2 runs (50 atoms, 12 k-points): 8 to 13 s each on 16 vCPUs (AMD EPYC).", "r²SCAN DFPT permittivity and Born charges with their ground state (10 atoms, 5×5×5 k-mesh, further k-points of its own for the field's response): 12 s on 16 vCPUs (AMD EPYC).", "phono3py and FourPhonon, phonon Boltzmann transport with three-phonon scattering and randomly sampled four-phonon processes, after a fit of force constants to given forces (10 atoms, 1,089 three-phonon q-points): 5.1 min on 16 vCPUs (AMD EPYC).", "Together these used 4.2 vCPU-hours."]}}